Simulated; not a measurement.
{"formula": "Nb6MnAs2", "space_group": "P-62m", "property": "Bader charges", "method": {"name": "r²SCAN, with Bader's analysis of the density", "program": "our DFT code", "known_error": "In our tests on over 100 crystals, our DFT code's and VASP's mean charges of an element differed by 0.01 e in the median, and by about 0.3 e at most, in perchlorates, where our DFT code's match a calculation with all the electrons."}, "notes": ["Sites are numbered by element in the order of the structure's list, and are given only where an element's atoms differ by 0.05 e or more.", "A Bader charge is not an oxidation state: in a salt it's usually smaller, and in an alloy it also counts how the atoms share the space.", "Our own script averages the atoms' charges, and gives any maximum of the density on a bond between two like atoms of a non-metal or metalloid to those atoms.", "Electrons between the atoms, as in an electride, count as an atom's unless the density has a maximum there.", "The remaining notes are on the crystal's structure and ground state.", "r²SCAN can give a metal moments that are too large, or that the real one lacks, and can choose the wrong order."], "structure": {"cell": {"a": 7.12, "c": 3.412}, "sites": [["Nb", "3f", 0.4139, 0, 0], ["Nb", "3g", 0.7474, 0, 0.5], ["Mn", "1a", 0, 0, 0], ["As", "2d", "1/3", "2/3", 0.5]], "relaxed_in": "r²SCAN", "starting_structure": "a calculated one from the Alexandria database"}, "values": {"mean_charges_e": {"Nb": 0.67, "Mn": -1.07, "As": -1.47}, "charges_of_unlike_sites_e": {"Nb1": 0.76, "Nb2": 0.58}, "mean_basin_volumes_Å3": {"Nb": 15.8, "Mn": 15.2, "As": 19.8}}, "ground_state": {"method": "r²SCAN", "program": "our DFT code", "energy_above_hull_meV_per_atom": 67, "magnetic_order": "antiferromagnetic"}, "run_times": {"this_property": ["Our DFT code, r²SCAN single point with Bader charges (36 atoms, 180 k-points, spin-polarised): 10 min on 16 vCPUs (AMD EPYC)."]}}